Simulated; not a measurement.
{"formula": "BaSrAg10", "space_group": "Pmmm", "property": "orbital make-up of the electronic states", "method": {"name": "r²SCAN, with Löwdin's projections of the states", "program": "our DFT code", "known_error": "In our tests on 61 crystals, our DFT code and VASP agreed within 0.05 eV on a centre and 1 point on a share nine times in ten, but another choice of orbitals often changes a share by 10 to 60% of itself, and typically moves a centre by 0.1 eV, or by 0.3 for an early metal's d and 0.7 for a metal's p."}, "notes": ["Our DFT code projects the states on free atoms' orbitals, made orthogonal by Löwdin's method, and our own script averages over energy, so counts and shares are approximate.", "A shell's centre is the mean energy of the middle 80% of its filled states, over all its element's atoms, and its marks are the means around their 10% and 90% points. Its count includes its share of the bonds, so a formally empty shell has one too.", "Energies are from the Fermi level, and states are counted down to −12 eV, or −17 for Ba 5p. A shell may have gaps between its marks, so its centre is a mean and needn't be a level. Weight in a distant band can pull a mark far out, and the centre too.", "Densities of states are of both spins, and are converged to about 5%, except beside narrow peaks and in dips. Those at the Fermi level are averaged over about 0.1 eV, so beside a steep edge they take in its tail.", "The empty d shells of Ba and Sr are projected on for the shares, and not for the counts.", "The d shells of Ba and Sr are wide enough to take in part of the neighbours' states, so their weight at the Fermi level can be too high.", "These states are calculated without spin–orbit coupling, which would split Ba 5p."], "caution": "Some of these results are doubtful; see the notes after them.", "structure": {"cell": {"a": 4.613, "b": 5.768, "c": 9.981}, "sites": [["Ba", "1a", 0, 0, 0], ["Sr", "1g", 0, 0.5, 0.5], ["Ag", "1d", 0.5, 0, 0.5], ["Ag", "1f", 0.5, 0.5, 0], ["Ag", "2q", 0, 0, 0.3383], ["Ag", "2r", 0, 0.5, 0.1721], ["Ag", "4v", 0.5, 0.2524, 0.2545]], "relaxed_in": "r²SCAN", "starting_structure": "a calculated one from the Alexandria database"}, "values": {"filled_shells": {"Ba 5p": {"electrons_per_atom": 6.0, "centre_eV": -14.17, "lower_mark_eV": -14.2, "upper_mark_eV": -14.1}, "Ag 4d": {"electrons_per_atom": 9.9, "centre_eV": -4.92, "lower_mark_eV": -6.1, "upper_mark_eV": -3.8}}, "states_at_the_fermi_level_per_eV_per_atom": 0.4, "mean_states_per_eV_per_atom_in_ranges_from_the_fermi_level": {"−1.5 to 0 eV": 0.27, "−0.3 to 0 eV": 0.35, "0 to 0.3 eV": 0.43, "0 to 1.5 eV": 0.48}, "shares_at_the_fermi_level_percent": {"Ba 5d": 18, "Sr 4d": 13, "Ag 4d": 10, "the rest": 59}, "states_at_the_fermi_level_per_eV_per_atom_of_its_element": {"Ba 5d": 0.86, "Sr 4d": 0.61, "Ag 4d": 0.05}}, "ground_state": {"method": "r²SCAN", "program": "our DFT code", "energy_above_hull_meV_per_atom": 0, "magnetic_order": "none"}, "notes_on_the_results": {"notes": ["Within 1.5 eV of the Fermi level the density of states, per eV and atom and averaged over about 0.1 eV, is highest (0.54) at +0.85 eV. Within 1.5 eV of the Fermi level it is lowest (0.21) at −1.45 eV.", "The rest of the states lies in shells that aren't named, such as most elements' outer s, or in no orbital, as between the atoms. At the Fermi level it is so large that the named shells are a poor description. Most metals' empty p shells aren't projected on, so their neighbours' counts and shares take in part of that weight."]}, "run_times": {"this_property": ["Our DFT code, r²SCAN single point with density of states, 2 runs (12 atoms, 192 k-points, 1,176-point k-mesh for the density of states): 30 to 73 s each on 16 vCPUs.", "Of these, the runs added for the analysis of the shells (methods run: r²SCAN) used 19 vCPU-minutes.", "Of these, the runs added for the analysis of the Fermi level (methods run: r²SCAN) used 8.0 vCPU-minutes.", "A calculation may also rest on runs that weren't added for it."]}}